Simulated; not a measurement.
{"formula": "Ba4Ru3O10", "space_group": "Cmce", "property": "relaxed structure and ground state", "method": {"name": "RPBE", "program": "dft", "in_general": "The crystal is relaxed with density functional theory in a plane-wave PAW code, using RPBE, a GGA functional, with spin. DFT starts from a learned potential's guess (PET-MAD or PET-OMat) where that lies near the starting structure, and from the starting structure too where the guess goes far. A few collinear magnetic orders are tried wherever a moment survives, and the relaxation keeps the starting symmetry unless such an order lowers it. All this is at 0 K, for perfectly ordered crystals, without zero-point energy, spin–orbit coupling, a Hubbard U or long-range dispersion forces."}, "structure": {"cell": {"a": 5.879, "b": 13.421, "c": 13.446}, "sites": [["Ba", "8f", 0, 0.0355, 0.36], ["Ba", "8f", 0, 0.2402, 0.1117], ["Ru", "4a", 0, 0, 0], ["Ru", "8f", 0, 0.1229, 0.8498], ["O", "8e", 0.25, 0.3803, 0.25], ["O", "8f", 0, 0.036, 0.1504], ["O", "8f", 0, 0.2319, 0.351], ["O", "16g", 0.2272, 0.1101, 0.9624]], "relaxed_in": "RPBE", "starting_structure": "a calculated one from the Materials Project", "before_relaxation": {"space_group": "Cmce", "cell": {"a": 5.823, "b": 13.325, "c": 13.107}, "sites": [["Ba", "8f", 0, 0.0352, 0.3616], ["Ba", "8f", 0, 0.2403, 0.1118], ["Ru", "4a", 0, 0, 0], ["Ru", "8f", 0, 0.1233, 0.8515], ["O", "8e", 0.25, 0.3796, 0.25], ["O", "8f", 0, 0.034, 0.1518], ["O", "8f", 0, 0.2334, 0.353], ["O", "16g", 0.2308, 0.1099, 0.9651]]}}, "values": {"volume_Å3_per_atom": 15.6, "density_g_per_cm3": 6.34, "formation_energy_eV_per_atom": -1.752, "band_gap_eV": 0.2, "least_direct_gap_eV": 0.24, "magnetic_order": "antiferromagnetic", "net_spin_moment_μB_per_formula_unit": 0.0, "largest_atomic_spin_moment_μB": 0.89}, "notes_on_the_results": {"notes": ["Relaxed Ba₄Ru₃O₁₀: space group Cmce, 34 atoms in the primitive cell, 15.60 Å³ per atom, 6.34 g/cm³", "Neighbours: Ba1 has 10 O at 2.64 to 3.05 Å. Ba2 has 10 O at 2.76 to 3.22 Å [1 more O at 3.52 Å]. Ru1 has 6 O (4 at 2.05 and 2 at 2.08 Å) [RuO₆ octahedron, angles 81 to 99°]. Ru2 has 6 O at 1.95 to 2.13 Å [RuO₆ octahedron, angles 82 to 95°]. O1 has 2 Ru at 1.99 Å (178° apart) and 4 Ba (2 at 2.95 and 2 at 3.03 Å). O2 and O4 have 2 Ru at 2.03 to 2.13 Å (77 to 79° apart) and 4 Ba at 2.76 to 3.05 Å. O3 has 1 Ru at 1.95 Å and 4 Ba (1 at 2.64, 2 at 2.98 and 1 at 3.22 Å). The shortest Ru–Ru distance is 2.61 Å, Ba–Ru 3.50 Å and Ba–Ba 3.88 Å.", "Formation energy: −1.752 eV per atom, from bcc Ba (space group Im-3m), hcp Ru (space group P6_3/mmc) and O₂ molecules.", "Magnetism: antiferromagnetic, with no net moment. Spins are opposed in all of the Ru2–Ru2 pairs at 3.98 Å and in all at 5.22 Å. The spins form alternating (001) layers, 2.7 to 4.0 Å apart. The pairs that O bridges at over 140° are Ru–O–Ru at 3.98 Å (178°), all opposed. The moments within atomic spheres, whose radii are about 0.4 of each atom's shortest bond and so grow with it, are Ru2 ±0.89, O2 ±0.05, O3 ±0.14, O4 ±0.06 μB.", "This is the lowest state found from 19 collinear starts. On the structure relaxed from parallel spins, rougher runs with fewer k-points give the states these energies in meV per magnetic atom, by the share of pairs that are opposed: this order (all of Ru2–Ru2 at 3.97 Å, all at 5.18 Å and all at 6.08 Å), −24; half of Ru1–Ru2 at 2.59 Å, none of Ru2–Ru2 at 3.97 Å, all at 5.18 Å and all at 6.08 Å, −8.9; none of Ru1–Ru2 at 2.59 Å, none of Ru2–Ru2 at 3.97 Å, none at 5.18 Å and all at 6.08 Å, −8.1; all of Ru1–Ru2 at 2.59 Å, none of Ru2–Ru2 at 3.97 Å, none at 5.18 Å and none at 6.08 Å, 0. With each relaxed and with the full k-points, this state lies 35 meV per magnetic atom below the state that parallel spins led to. Some spins of a parallel start turned over by themselves, so there is no relaxed parallel state to compare with. One of the rougher runs did end with its spins parallel, at −2.9 on the list's scale. The list leaves out further states, from −7.1 up. The atoms that count as magnetic here are 2/3 of the Ru.", "Band gap (RPBE): 0.20 eV, indirect, from a point near k = (0.26, 0.94, 0) to a point near k = (0.43, 0, 0). The least direct gap is 0.24 eV, at a point near k = (0.4, 0, 0). Here k is in the reciprocal axes of the conventional cell."]}, "run_times": {"this_calculation": ["The learned potential PET-MAD, first guess at the structure, which DFT may not use (34 atoms): 12 s on 4 vCPUs (AMD EPYC).", "RPBE single point, 2 runs (34 atoms): 30 s (48 k-points, light settings) and 91 s (24 k-points, spin-polarised) on 4 vCPUs (Intel Xeon).", "RPBE single point, 23 runs (spin-polarised): from 12 s (34 atoms, 48 k-points, light settings) to 4.5 min (34 atoms, 180 k-points) on 16 vCPUs, summing to 19 min.", "RPBE relaxation, 8 runs (spin-polarised): from 49 s (34 atoms, 80 k-points, 9 steps) to 4.8 min (34 atoms, 80 k-points, 8 steps) on 16 vCPUs, summing to 17 min.", "RPBE single point with band energies, 2 runs (34 atoms, 180 k-points, spin-polarised): 4.2 min (bands at 72 k-points) and 5.1 min (bands at 22 k-points) on 16 vCPUs (Intel Xeon).", "Together these used 12 vCPU-hours."]}}